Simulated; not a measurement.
{"formula": "MgGeO3", "space_group": "Pbca", "property": "lattice thermal conductivity", "of": {"temperature_K": 600}, "method": {"name": "the phonons' Boltzmann equation with three-phonon, four-phonon and isotope scattering, and wave-like tunnelling between branches, on forces from r²SCAN", "program": "The DFT code, phono3py 4.13 and FourPhonon 1.3, with our own scripts for the force constants", "known_error": "Our test against measurement left out runs that failed such a check."}, "notes": ["The crystal is taken as perfectly ordered, and any mixing of its elements on one kind of site, as in a solid solution, would usually lower the conductivity, and greatly if their masses differ widely.", "An element's sites are numbered in the order in which the structure lists them.", "Wavevectors q are in the reciprocal axes of the conventional cell.", "The remaining notes are on the crystal's structure and ground state.", "A real form can lie above another if it is made at high pressure or temperature. DFT can also misrank two forms, as r²SCAN puts rutile above anatase, and hcp Co above bcc.", "The gap in r²SCAN is typically 20 to 30% too narrow, by our tests."], "caution": "Some of these results are doubtful; see the notes after them.", "structure": {"cell": {"a": 5.344, "b": 18.852, "c": 8.947}, "sites": [["Mg", "8c", 0.1506, 0.1233, 0.1569], ["Mg", "8c", 0.1583, 0.1222, 0.5115], ["Ge", "8c", 0.0406, 0.7293, 0.6547], ["Ge", "8c", 0.1939, 0.0278, 0.8398], ["O", "8c", 0.0195, 0.6791, 0.1596], ["O", "8c", 0.0335, 0.6871, 0.4853], ["O", "8c", 0.1283, 0.5557, 0.678], ["O", "8c", 0.1616, 0.1931, 0.7085], ["O", "8c", 0.1696, 0.5696, 0.988], ["O", "8c", 0.184, 0.5647, 0.3379]], "relaxed_in": "r²SCAN", "starting_structure": "a calculated one from the Materials Project"}, "values": {"conductivity_W_per_m_K": null}, "ground_state": {"method": "r²SCAN", "program": "dft", "energy_above_hull_meV_per_atom": 6, "magnetic_order": "none"}, "notes_on_the_results": {"notes": ["The conductivity isn't settled, since the mesh of phonons is too coarse for it.", "The solution itself came to 3.34 W/(m K), as a mean over directions. That and the figures below may be far off, and count as no values. The force constants were fitted to the forces in 36 randomly displaced supercells, with Born charges found by perturbation theory with r²SCAN.", "By direction, the solution came to 4.35 W/(m K) along a, 3.03 along b and 2.65 along c.", "The heat capacity is 3.32 MJ/(m³ K). In displacements as large as classical thermal motion's, the cubic forces are 21% of the harmonic ones. The strongest bonds set that figure, which says little of a loosely held atom. Over all the modes, most of which carry little heat, the phonons' widths are on average 3.1% of their frequencies. Four-phonon collisions make 8% of the scattering of those that carry the heat.", "Half of the heat is carried by phonons below 71 cm⁻¹, and nine tenths below 193, in a spectrum that reaches 920 and whose widest gap runs from 597 to 694. Half is carried by free paths of over 19 nm, in modes that hold 0.59% of the heat capacity. Half is carried by phonons that are faster than 3.5 km/s, and half by those that live longer than 4.7 ps. These medians follow whichever modes still carry the heat, so more scattering can raise them.", "By frequency, in steps of 50 cm⁻¹ from zero, the shares of the heat are 20, 51, 13, 6, 3 and 2%, with 4% above 300. By branch, counted from the lowest at each wavevector, the first 6 carry 25, 17, 10, 7, 3 and 6%, and the other 234 together 33%.", "These are the 8 modes with the largest shares of the heat on this mesh of 45 wavevectors, each with its number of equivalent wavevectors, its frequency, speed and lifetime, and their joint share: branch 1 at q = (1/5, 1/3, 0), ×4, 53 cm⁻¹, 3.7 km/s, 11 ps, 5.1%; branch 6 at q = (1/5, 1/3, 0), ×4, 93 cm⁻¹, 5.9 km/s, 3.5 ps, 4.0%; branch 1 at q = (0, 1/3, 0), ×2, 22 cm⁻¹, 3.7 km/s, 41 ps, 3.8%; branch 1 at q = (0, 1/3, 1/3), ×4, 50 cm⁻¹, 3.6 km/s, 8.1 ps, 3.5%; branch 3 at q = (0, 1/3, 0), ×2, 42 cm⁻¹, 5.4 km/s, 17 ps, 3.4%; branch 1 at q = (1/5, 1/3, 1/3), ×8, 67 cm⁻¹, 3.4 km/s, 5.0 ps, 3.2%; branch 1 at q = (1/5, 0, 0), ×2, 47 cm⁻¹, 3.8 km/s, 10 ps, 3.1%; branch 2 at q = (0, 1/3, 1/3), ×4, 53 cm⁻¹, 3.5 km/s, 7.0 ps, 2.9%. The modes nearest Γ also stand for the longer waves that the mesh misses, so their shares, and those of the lowest frequencies, depend on the mesh.", "It would be 7% higher without four-phonon scattering, 3% higher with one isotope of each element, and the same by relaxation times, which treat every collision as resisting the flow. Tunnelling between modes gives 28% of it, or 0.95 W/(m K), which is left out of the shares of the heat above. Our own correction for the longest sound waves, which phono3py's mesh samples poorly, gives 10% of the conductivity. In grains of 100 nm, whose walls scatter every phonon, it is 2.89 W/(m K), or 87% as much. That includes 0.95 W/(m K) of tunnelling, which was calculated again with the walls' scattering added to the modes' widths. Of the heat in those grains, tunnelling aside, half is carried below 81 cm⁻¹ and nine tenths below 209, and the lowest three branches carry 46%. With tunnelling, the conductivity within such a grain is 3.82 W/(m K) along a, 2.51 along b and 2.33 along c. Tunnelling isn't calculated again for the mean values without four-phonon scattering and with one isotope of each element, but is held at 0.95 W/(m K).", "By the fitted force constants, the lowest optical mode at Γ is 59 cm⁻¹, moving the atoms mostly along a, with 51% of its kinetic energy on Ge (42% on Ge2), 33% on O and 16% on Mg; and the lowest mode of the waves that double the cell, at q = (0, 1/2, 0), is 33 cm⁻¹, moving the atoms mostly along a, with 51% of its kinetic energy on Ge (26% on Ge2 and 25% on Ge1), 33% on O and 16% on Mg. Under 40 cm⁻¹ the fit can be off by tens of cm⁻¹, and can hide a weak instability. A mode can be low because its atoms are heavy, so these shares needn't show which atom is held most loosely.", "A separate calculation of its harmonic spectrum, by frozen waves, found no imaginary mode at its own wavevectors.", "The remaining notes are on the crystal's structure and ground state.", "The crystal lies 6 meV per atom above another structure of this formula, a measured one (COD 9000963) in space group C2/c."]}, "run_times": {"this_property": ["Drawing of randomly displaced supercells: 14 s on 4 vCPUs (Intel Xeon).", "r²SCAN single point, 20 runs: from 56 s (240 atoms, 2 k-points) to 9.0 min (320 atoms, 2 k-points) on 4 vCPUs, summing to 56 min.", "r²SCAN single point, 3 runs: from 4 s (240 atoms, 3 k-points) to 5 s (400 atoms, 2 k-points) on one H100 GPU, summing to 13 s.", "r²SCAN single point, 17 runs: from 30 s (320 atoms, 1 k-point) to 1.8 min (400 atoms, 2 k-points) on 16 vCPUs (AMD EPYC), summing to 18 min.", "r²SCAN DFPT permittivity and Born charges with their ground state (80 atoms, 12 k-points, further k-points of its own for the field's response): 1.8 min on 16 vCPUs (AMD EPYC).", "phono3py and FourPhonon, phonon Boltzmann transport with three-phonon scattering and randomly sampled four-phonon processes, after a fit of force constants to given forces (80 atoms, 45 three-phonon q-points): 31 min on 16 vCPUs (Intel Xeon).", "Together these used 17 vCPU-hours and 13 s of an H100."]}}